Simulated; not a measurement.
{"formula": "YNiRuSi2", "space_group": "I-4m2", "property": "Bader charges", "method": {"name": "r²SCAN, with Bader's analysis of the density", "program": "our DFT code", "known_error": "In our tests on over 100 crystals, our DFT code's and VASP's mean charges of an element differed by 0.01 e in the median, and by about 0.3 e at most, in perchlorates, where our DFT code's match a calculation with all the electrons."}, "notes": ["A Bader charge is not an oxidation state: in a salt it's usually smaller, and in an alloy it also counts how the atoms share the space.", "Our own script averages the atoms' charges, and gives any maximum of the density on a bond between two like atoms of a non-metal or metalloid to those atoms.", "Electrons between the atoms, as in an electride, count as an atom's unless the density has a maximum there."], "structure": {"cell": {"a": 3.951, "c": 9.973}, "sites": [["Y", "2a", 0, 0, 0], ["Ni", "2c", 0, 0.5, 0.25], ["Ru", "2d", 0, 0.5, 0.75], ["Si", "4e", 0, 0, 0.3756]], "relaxed_in": "r²SCAN", "starting_structure": "a calculated one, made by putting other elements into a structure from the Materials Project or the Crystallography Open Database and relaxing it with the learned potential PET-OMat"}, "values": {"mean_charges_e": {"Y": 1.74, "Ni": -0.45, "Ru": -1.29, "Si": 0.0}, "mean_basin_volumes_Å3": {"Y": 14.5, "Ni": 13.7, "Ru": 19.7, "Si": 15.0}}, "ground_state": {"method": "r²SCAN", "program": "our DFT code", "energy_above_hull_meV_per_atom": 15, "magnetic_order": "none"}, "run_times": {"this_property": ["Our DFT code, r²SCAN single point with Bader charges (5 atoms, 1,125 k-points): 25 s on 4 vCPUs (AMD EPYC)."]}}